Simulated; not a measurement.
{"formula": "SrCe2ZnN4", "space_group": "Cmcm", "property": "spin–orbit splittings at the band edges", "method": {"name": "r²SCAN with spin–orbit coupling", "program": "dft", "known_error": "In our tests on 11 semiconductors with no atom heavier than tellurium, r²SCAN's split-off energies were typically 5% under the measured ones (in Carrier and Wei, arXiv:cond-mat/0403409), while its gaps are usually too narrow, and its spin splittings have had only one test against measurement (Sakano et al., arXiv:1205.3005)."}, "notes": ["The bands, and so the gap, were made self-consistent with spin–orbit coupling, with no atom moved.", "The crystal has an inversion, which with time reversal keeps every level twofold, so no band's spins are split.", "Coordinates of k are in the reciprocal axes of the conventional cell.", "The remaining notes are on the crystal's structure and ground state.", "The gap in r²SCAN is typically 20 to 30% too narrow, by our tests."], "values": {"r²SCAN_gap_without_the_coupling_eV": 1.4, "r²SCAN_gap_with_the_coupling_eV": 1.33, "valence_top_at": "near k = (0.5, 0.5, 0.27)", "conduction_bottom_at": "near k = (0, 0.5, 0)", "valence_spin_splitting_meV": 0, "valence_spin_splitting_coefficient_α_eV_Å": 0, "conduction_spin_splitting_meV": 0, "conduction_spin_splitting_coefficient_α_eV_Å": 0}, "structure": {"cell": {"a": 3.585, "b": 11.808, "c": 11.782}, "sites": [["Sr", "4c", 0, 0.0995, 0.25], ["Ce", "8f", 0, 0.3686, 0.0533], ["Zn", "4c", 0, 0.833, 0.25], ["N", "4a", 0, 0, 0], ["N", "4c", 0, 0.4291, 0.25], ["N", "8f", 0, 0.2565, 0.6077]], "relaxed_in": "r²SCAN", "starting_structure": "a calculated one from the Alexandria database"}, "ground_state": {"method": "r²SCAN", "program": "dft", "energy_above_hull_meV_per_atom": 0, "magnetic_order": "none"}, "notes_on_the_results": {"notes": ["Without the coupling, neither edge is a threefold level that lies clear of the other bands, so no split-off energy is given."]}, "run_times": {"this_property": ["r²SCAN+SOC single point with band energies (16 atoms, 48 k-points, with a search for the band edges over many further k-points): 33 s on 16 vCPUs (AMD EPYC)."]}}